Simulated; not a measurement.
{"formula": "Sr4Rh2CuZn", "space_group": "P-6m2", "property": "relaxed structure and formation energy", "method": {"name": "r²SCAN+rVV10", "program": "dft", "known_error": "On layered crystals in our tests, it missed measured formation enthalpies by 0.08 eV per atom and volumes by 1.9% on average. Its competing phases and elements may have used one too. Put on one zero, their energies agreed within 0.13 meV per atom in nine of ten, but about one magnetic run in fifty ended in another state."}, "notes": ["A learned potential took the relaxation's first steps, and DFT finished it. No distortion of lower symmetry was looked for, except any that an order of spins or orbitals brings, so the crystal may be unstable against one.", "The hull is built from a list of measured and predicted phases of these elements, in the same method. Most of those were relaxed by a learned potential and then loosely by DFT, which in a few left the potential's cell as it was.", "In our tests the cohesive energies of 22 transition metals missed by 0.4 eV per atom on average, and a compound carries its elements' errors in proportion.", "The states at the Fermi level are averaged over about 0.1 eV.", "A label such as Sr1 counts that element's sites, in the structure's order.", "Our list of phases has no other structure of this formula, so none was compared."], "values": {"formation_energy_eV_per_atom": -0.255, "energy_above_hull_meV_per_atom": 3, "cohesive_energy_eV_per_atom": 3.41, "band_gap_eV": 0.0, "states_at_fermi_level_per_eV_per_atom": 0.68, "unenhanced_sommerfeld_coefficient_mJ_per_K2_per_mol_of_atoms": 1.61, "density_g_per_cm3": 4.54, "volume_Å3_per_atom": 31.31, "magnetic_order": "none", "dimensions_of_bonding": 2, "is_polar": false, "nearest_neighbours_Å": {"Rh–Cu": 2.47, "Rh–Zn": 2.47, "Sr–Rh": 3.15}, "neighbours": {"Sr1": "3 Rh at 3.20 Å and 3 Zn at 3.20 Å", "Sr2": "3 Rh at 3.15 Å and 3 Cu at 3.15 Å", "Rh1": "3 Cu at 2.47 Å and 6 Sr at 3.15 Å", "Rh2": "3 Zn at 2.47 Å and 6 Sr at 3.20 Å", "Cu": "3 Rh at 2.47 Å and 6 Sr at 3.15 Å", "Zn": "3 Rh at 2.47 Å and 6 Sr at 3.20 Å"}, "shortest_distances_of_other_pairs_Å": {"Sr–Sr": 3.9}, "lowest_mixture_of_other_formulas": [{"formula": "Sr2RhCu", "space_group": "R3m", "share_of_atoms": 0.5, "formation_energy_eV_per_atom": -0.179, "structure_is_from": "OQMD"}, {"formula": "Sr2RhZn", "space_group": "R3m", "share_of_atoms": 0.5, "formation_energy_eV_per_atom": -0.337, "structure_is_from": "Alexandria"}], "energy_above_that_mixture_meV_per_atom": 3}, "structure": {"cell": {"a": 4.279, "c": 15.794}, "sites": [["Sr", "2g", 0, 0, 0.3713], ["Sr", "2h", "1/3", "2/3", 0.1233], ["Rh", "1e", "2/3", "1/3", 0], ["Rh", "1f", "2/3", "1/3", 0.5], ["Cu", "1a", 0, 0, 0], ["Zn", "1d", "1/3", "2/3", 0.5]], "relaxed_in": "r²SCAN+rVV10", "before_relaxation": {"source": "a calculated one from the Open Quantum Materials Database", "space_group": "P-6m2", "cell": {"a": 4.355, "c": 15.763}, "sites": [["Sr", "2g", 0, 0, 0.3718], ["Sr", "2h", "1/3", "2/3", 0.1227], ["Rh", "1e", "2/3", "1/3", 0], ["Rh", "1f", "2/3", "1/3", 0.5], ["Cu", "1a", 0, 0, 0], ["Zn", "1d", "1/3", "2/3", 0.5]]}}, "notes_on_the_results": {"notes": ["The strongest bonds, judged by their lengths, form layers, and the shortest contact between those is Sr–Sr at 4.63 Å.", "The formation energy is relative to fcc Sr (ferromagnetic in r²SCAN+rVV10, unlike the real metal; the moments lower that metal by about 8 meV per Sr atom), fcc Rh, fcc Cu and hcp Zn.", "No lower state came from starting with parallel or opposed spins."]}, "run_times": {"relaxation_and_ground_state": ["The learned potential PET-MAD, first guess at the structure, which DFT may not use (8 atoms): 18 s on 4 vCPUs (AMD EPYC).", "r²SCAN+rVV10 single point, 6 runs (8 atoms): from 13 s (192 k-points, light settings) to 31 s (54 k-points, spin-polarised) on 4 vCPUs (AMD EPYC), summing to 2.0 min.", "r²SCAN+rVV10 single point, 3 runs (spin-polarised, light settings): from 27 s (16 atoms, 96 k-points) to 1.9 min (32 atoms, 48 k-points) on 16 vCPUs (AMD EPYC), summing to 2.9 min.", "r²SCAN+rVV10 relaxation, 2 runs (8 atoms, 5 steps): 17 s (576 k-points) and 18 s (243 k-points) on 16 vCPUs (AMD EPYC).", "r²SCAN+rVV10 single point with band energies (8 atoms, 243 k-points, bands at 101 k-points): 16 s on 16 vCPUs (AMD EPYC).", "Together these used 68 vCPU-minutes."]}}